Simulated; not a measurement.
{"formula": "AlTeI", "space_group": "C2/m", "property": "band gap", "method": {"name": "HSE06, without phonons or spin–orbit coupling, but for the values that name the coupling", "program": "dft", "known_error": "In our tests on 150 semiconductors to which it gave 1 to 4 eV, HSE06 missed the measured gap by 0.3 eV on average, and was up to about 1 eV too narrow in ionic ones."}, "notes": ["The change that spin–orbit coupling makes to the gap is from HSE06 made self-consistent with it.", "In our tests on 16 gaps under 4 eV, HSE06 with the coupling was 0.2 eV narrower than measured on average, and it can be 1 eV narrower in an ionic crystal.", "Coordinates of k are in the reciprocal axes of the conventional cell."], "caution": "The crystal's structure or ground state is in some doubt; see the notes after the results.", "values": {"band_gap_eV": 2.43, "gap_type": "direct", "valence_top_at": "Γ", "conduction_bottom_at": "Γ", "least_direct_gap_eV": 2.43, "band_gap_with_spin_orbit_eV": 2.13, "gap_type_with_spin_orbit": "indirect, but nearly direct", "least_direct_gap_with_spin_orbit_eV": 2.14}, "structure": {"cell": {"a": 15.745, "b": 4.131, "c": 7.413, "beta": 116.35}, "sites": [["Al", "4i", 0.1798, 0, 0.0552], ["Te", "4i", 0.3686, 0, 0.1987], ["I", "4i", 0.1162, 0, 0.3092]], "relaxed_in": "r²SCAN+rVV10", "starting_structure": "a calculated one from the Open Quantum Materials Database"}, "ground_state": {"method": "r²SCAN+rVV10", "program": "dft", "energy_above_hull_meV_per_atom": 0, "band_gap_eV": 2.03, "band_gap_with_spin_orbit_eV": 1.76, "magnetic_order": "none"}, "notes_on_the_results": {"notes": ["The conduction bands are as low at the zone-boundary point k = (1, 0, 0), to within 0.01 eV.", "The remaining notes are on the crystal's structure and ground state.", "The crystal's relaxation moved far from the starting structure."]}, "run_times": {"this_property": ["HSE06 single point with band energies (6 atoms, 48 k-points, bands at 3 k-points): 9 s on 16 vCPUs (AMD EPYC).", "HSE06 single point (6 atoms, 16 k-points): 6 s on 16 vCPUs (AMD EPYC).", "HSE06+SOC single point (6 atoms, 16 k-points): 16 s on 16 vCPUs (AMD EPYC).", "Together these used 8.3 vCPU-minutes."]}}